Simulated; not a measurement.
{"formula": "SbTe2", "space_group": "Cmce", "property": "Mössbauer parameters", "of": {"nucleus": "121Sb"}, "method": {"name": "r²SCAN+rVV10", "program": "dft", "known_error": "In our tests its isomer shifts missed 16 measured ones by 0.5 mm/s on average, and its quadrupole couplings missed 83 measured ones of various elements, three of them Sb's, by 10% in the median."}, "notes": ["The parameters are for atoms at rest. Velocities are for the γ ray of 37.13 keV. The coupling is eQVzz, for the ground level's tabulated quadrupole moment Q of −543 mb (Stone, IAEA, INDC(NDS)-0833, 2021).", "The isomer shift is against InSb, from the density at the nucleus by a straight line that is fitted to the measured shifts of 16 sites. In our tests that line put InSb itself at +0.47 mm/s, and not at zero. How well it ranks similar crystals hasn't been tested.", "Spin–orbit coupling is left out, which can move the gradients at and beside Sb and Te. In our tests it moved some heavy elements' by next to nothing, and Bi's in Bi₂Se₃ by over half.", "Where the asymmetry is near 1, the signs and Vzz's axis say little."], "structure": {"cell": {"a": 4.493, "b": 6.891, "c": 12.194}, "sites": [["Sb", "4a", 0, 0, 0], ["Te", "8f", 0, 0.1434, 0.3529]], "relaxed_in": "r²SCAN+rVV10", "starting_structure": "a calculated one from the Alexandria database"}, "values": {"sites": {"Sb": {"isomer_shift_mm_per_s": -4.44, "quadrupole_coupling_mm_per_s": 3.37, "Vzz_1e21_V_per_m2": -7.69, "asymmetry": 0.84, "Vzz_axis": "at 53° to its shortest bond (to Te)"}}}, "ground_state": {"method": "r²SCAN+rVV10", "program": "dft", "energy_above_hull_meV_per_atom": 68, "magnetic_order": "none"}, "notes_on_the_results": {"notes": ["By Löwdin's projections, Sb's valence shell holds 1.85 s and 2.85 p electrons, of which the p orbital along the axis of Vzz holds 1.00 electrons, and the two across it 0.93 each on average. These counts move charge from anions to cations, so they compare only between sites with like neighbours, and to about 0.03 electron. In our tests an imbalance of under 0.2 electron followed the gradient poorly. In a few test crystals an s electron was worth about −19 mm/s of shift, and a p electron +1."]}, "run_times": {"this_property": ["r²SCAN+rVV10 single point with electric field gradients, 2 runs (6 atoms): 12 s (1,056 k-points) and 23 s (2,160 k-points) on 16 vCPUs (AMD EPYC).", "r²SCAN+rVV10 single point (6 atoms, 484 k-points): 35 s on 4 vCPUs (AMD EPYC).", "Together these used 12 vCPU-minutes."]}}